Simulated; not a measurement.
{"material": "amorphous Ge₂₀Si₂₀Te₆₀", "family": "selector and phase-change alloys", "design": {"base": "Te", "second": "Ge", "second_percent": 20, "third": "Si", "third_percent": 20, "fourth": null, "fourth_percent": 0}, "nominal_atomic_percent": {"Ge": 20.0, "Si": 20.0, "Te": 60.0}, "method": "A learned potential (a NEP) cooled 6 melts of about 100 atoms (starting temperature 1200 K) at 0.7 K/ps, under 0.3 GPa, and another, PET-MAD, annealed them. r²SCAN+rVV10 then relaxed each glass's atoms and volume at 0 K. The melts were cooled under a load, which was chosen to bring six trial glasses near their measured densities. So fast a quench leaves more disorder than a real glass has, and the composition may really crystallise or unmix. The cells were relaxed in r²SCAN+rVV10 at one k-point, without spin, first by VASP and then more tightly by our DFT code, which moved a cell's atoms by up to 0.08 Å. The density, the neighbours, the spectrum and HSE06's levels are our DFT code's, of the cells as it left them. The moduli, the formation energy and any dielectric constant are VASP's, of the cells as VASP had left them. A cell counts as relaxed if no force is over 0.15 eV/Å. A learned potential proposes how the ions follow a strain or a field, and directions in which it slides are pinned. That can leave one cell's modulus a fifth too high. The moduli are Voigt's averages, an upper bound. Neighbours are counted within 0.4 Å of the sum of their covalent radii but not across four-membered rings, and their means are over the atoms. The mean bond length averages each kind of bond's median. The formation energy is from the elements' crystals and molecules, whose runs had their own cutoff and k-meshes, with no correction. The electrons' responses are plain r²SCAN's. The spectrum is our DFT code's, of independent electrons on a 2×2×2 mesh, with the empty bands raised by HSE06's shift. Tauc's line is fitted where α is 100,000 to 400,000 per cm. The index is at 1550 nm, from that spectrum alone. The index leaves out the defects' absorption, below the Tauc gap or under 0.25 eV in r²SCAN. From that cut up to the foot of the range of Tauc's fit, or to 0.2 eV above the cut if that is higher, ε₂ is capped by a curve of Tauc's form, (1 − cut/E)², which is scaled to meet the spectrum there, so that ε₂ falls to zero with no step. That shape is a choice. The index's standard error holds the cut and the cap still. A nearly gapless cell's index can be a fifth from the others'. The gap between a cell's HSE06 levels is left out where its gap at Γ in r²SCAN+rVV10 is under 0.25 eV, as such a cell may have a lower state with spin. In plain r²SCAN the mean gap of the cells whose HSE06 gaps are given is 0.46 eV at Γ, but 0.36 eV on the spectrum's mesh, so a gap at Γ can overstate a cell's band gap.", "check_against_measurements": {"summary": "Against measurements on chalcogenide films and glasses, this method's mean error, and its root-mean-square error in a change, were: density 3% low and 4% (32 cases, and 1 with no value); Young's modulus 14% low and 20% (32 cases); index 7% high and 11% (18 cases); dielectric constant κ 4% high and 24% (8 cases, and 2 with no value); Tauc gap 22% low and 29% (27 cases). Over amorphous materials of all sorts, they were 1% high and 2% for 50 bond lengths, and 1% high and 13% for 53 coordination numbers. Between like materials the Tauc gap did no better than predicting no change. There were too few cases to judge dielectric constant κ. No formation energy or thermal conductivity was compared. The check didn't have the cap on the spectrum, or our DFT code's relaxation, spectra and levels, so the errors with those are untested.", "properties": {"density": {"bar": "met", "least_change_taken_as_resolved": "10%"}, "Young's modulus": {"bar": "missed, with an error in a change of 20%, against a bar of 13% and 44% for predicting no change", "least_change_taken_as_resolved": "22%"}, "refractive index": {"bar": "missed, with an error in a change of 11%, against a bar of 3.5% and 22% for predicting no change", "least_change_taken_as_resolved": "13%"}, "mean bond length": {"bar": "missed, with an error in a change of 2.7% among films, against a bar of 2% and 22% for predicting no change", "least_change_taken_as_resolved": "4%"}, "mean coordination number": {"bar": "missed, with an error in a change of 13% (15% among films), against a bar of 10% and 69% for predicting no change", "least_change_taken_as_resolved": "17%"}}, "failed": {"Tauc gap, between like materials": "an error in a change of 29%, against a bar of 9% and 24% for predicting no change"}}, "density_g_per_cm3": {"mean": 4.75, "standard_error": 0.04, "cells": 6}, "youngs_modulus_gpa": null, "refractive_index": {"mean": 3.457, "standard_error": 0.029, "cells": 6}, "static_dielectric_constant": {"mean": 15.953, "standard_error": 1.659, "cells": 2}, "tauc_gap_ev": {"mean": 0.768, "standard_error": 0.048, "cells": 6}, "mean_coordination": {"mean": 2.773, "standard_error": 0.01, "cells": 6}, "mean_bond_length_angstrom": {"mean": 2.584, "standard_error": 0.005, "cells": 6}, "formation_energy_ev_per_atom": {"mean": 0.037, "standard_error": 0.002, "cells": 6}, "reuss_lower_bound_on_youngs_modulus_gpa": null, "neighbours": {"Ge": {"Ge": {"number": 0.5, "median_distance_angstrom": 2.534}, "Si": {"number": 0.15, "median_distance_angstrom": 2.419}, "Te": {"number": 2.833, "median_distance_angstrom": 2.672}}, "Si": {"Ge": {"number": 0.15, "median_distance_angstrom": 2.419}, "Si": {"number": 0.533, "median_distance_angstrom": 2.36}, "Te": {"number": 3.317, "median_distance_angstrom": 2.532}}, "Te": {"Ge": {"number": 0.944, "median_distance_angstrom": 2.672}, "Si": {"number": 1.106, "median_distance_angstrom": 2.532}, "Te": {"number": 0.078, "median_distance_angstrom": 2.779}}}, "spectrum": {"note": "Near and below the gap it includes the defect states that so fast a quench leaves. There one cell's transition can dominate, and so coarse a mesh can exaggerate it.", "photon_energy_ev": [0.3, 0.8, 1.3, 1.8, 2.3, 2.8, 3.3, 3.8], "epsilon_2": [0.0, 2.035, 3.857, 5.721, 7.646, 9.142, 10.215, 11.241]}, "each_cells_hse06_gap_between_levels_at_gamma_ev": [null, 0.867, 0.901, 0.592, 0.684, 0.503], "hse06_shift_of_the_spectrum_ev": 0.331, "each_cells_refractive_index": [3.36, 3.517, 3.406, 3.461, 3.551, 3.445], "notes_on_the_results": {"why_null": "Values of youngs_modulus_gpa and reuss_lower_bound_on_youngs_modulus_gpa that aren't known to be sound are left out.", "remarks": ["Cell 1 gave no response to a field. As VASP had left it, its gap in r²SCAN is under 0.25 eV, which is too narrow for a finite field.", "Cell 4 gave no response to a field. As VASP had left it, its gap in r²SCAN is under 0.25 eV on the spectrum's finer mesh, which is too narrow for a finite field, and its response is left out.", "HSE06's highest filled and lowest empty levels at Γ may be a defect's.", "HSE06's shift is how much further apart it puts the six levels on each side of the gap, on average, than r²SCAN does.", "Tauc's line is fitted to the cells' mean r²SCAN spectrum of independent electrons, raised by HSE06's shift, where α is 100,000 to 400,000 cm⁻¹.", "The cells that have a spectrum have a mean density of 4.750 g/cm³.", "These cells' mean spectrum absorbs at the index's wavelength (α is about 20,000 cm⁻¹, before any cap), so that figure is the real part.", "The index depends on the place and the shape of its cut. With a linear ramp from 0.2 eV below the cut to 0.2 eV above it, in place of the cap, it would be 3.532."]}, "run_times": ["melt and quench on a learned NEP in LAMMPS, and an anneal on PET-MAD-S 1.6, 6 runs (100 atoms): 660 to 720 s each on 4 vCPUs (Intel Xeon).", "r²SCAN+rVV10 relaxation in our DFT code, 6 runs (100 atoms): 61 to 95 s each on 8 vCPUs (AMD EPYC).", "r²SCAN optical spectrum and HSE06 levels in our DFT code, 6 runs (100 atoms): 110 to 521 s each on 16 vCPUs (AMD EPYC, Intel Xeon)."]}